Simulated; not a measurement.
{"series": "dissociative adsorption, as the top layers change (reaction: SiHCl₃(g) → SiHCl₂* + Cl*; crystal: Si; face: (001)-2×1; cover of the other sites: none; site: whichever two nearby dimer atoms give the lowest path)", "what_changes": "the top layers", "about": "These values are gathered from the members' own records, and the series may have further members that aren't given here. A pair of members is compared in the methods that have both. The methods disagree on it if two put it in opposite orders, each by more than any stated margin, and it's otherwise too close to tell if one is within that margin. Signs are counted likewise. A percentage is null where the mean size is within the margin. Agreement between methods doesn't show that they're right.", "quantities": [{"quantity": "the barrier from the lowest earlier minimum on the surface to the saddle, in eV", "methods_and_checks": ["Plane-wave PAW DFT on slabs in the DFT code, with no zero-point terms. A learned potential proposed the structures, r²SCAN+rVV10 converged them, and any other method is a single point on those. This sort of step missed our check against measurements. Against 3 measured activation energies of hydrides' and HCl's sticking on Si(001) and Ge(001), with zero-point terms added and the lowest of our mechanisms for each, r²SCAN+rVV10 was off by 0.33 eV on average (98% of their mean size), and too low in each. On the same structures the error was 0.26 eV (77%) in HSE06-D3(BJ), 0.21 eV (62%) in rev-vdW-DF2, 0.19 eV (57%) in RPBE. An apparent activation energy of sticking is only a rough measure of the saddle's energy from the gas. RPBE has no dispersion term, so can put a state that dispersion binds, as it does a large adsorbed molecule, far too high. The methods' agreement is therefore also counted without it."], "members": [{"member": "the crystal's own, at whichever two nearby dimer atoms give the lowest path (bare Si and bare Si)", "note": "Its own record lists a doubt.", "r²SCAN+rVV10": 0.14, "HSE06-D3(BJ)": 0.1, "rev-vdW-DF2": 0.16, "RPBE": 0.24}, {"member": "with its top layer of Ge, at whichever two nearby dimer atoms give the lowest path (bare Ge and bare Ge)", "r²SCAN+rVV10": 0.37, "HSE06-D3(BJ)": 0.37, "rev-vdW-DF2": 0.39, "RPBE": 0.51}, {"member": "with its top three layers of Ge, at whichever two nearby dimer atoms give the lowest path (bare Ge and bare Ge)", "r²SCAN+rVV10": 0.42, "HSE06-D3(BJ)": 0.42, "rev-vdW-DF2": 0.47, "RPBE": 0.6}, {"member": "with its top two layers of Ge, at whichever two nearby dimer atoms give the lowest path (bare Ge and bare Ge)", "r²SCAN+rVV10": 0.41, "HSE06-D3(BJ)": 0.41, "rev-vdW-DF2": 0.45, "RPBE": 0.57}], "agreement": {"margin": 0.03, "all methods but RPBE": {"on_each_member's_sign": {"agree": 4, "disagree": 0}, "on_each_pair's_order": {"agree": 5, "disagree": 0, "too_close_to_tell": 1}}, "all methods": {"on_each_member's_sign": {"agree": 4, "disagree": 0}, "on_each_pair's_order": {"agree": 5, "disagree": 0, "too_close_to_tell": 1}}, "HSE06-D3(BJ) against r²SCAN+rVV10": {"on_each_member's_sign": {"agree": 4, "disagree": 0}, "on_each_pair's_order": {"agree": 5, "disagree": 0, "too_close_to_tell": 1}, "mean_difference": -0.01, "mean_absolute_difference_as_percent_of_the_mean_size": 3.0, "mean_absolute_difference_in_changes_between_members_as_percent_of_their_mean_size": 13.6}, "rev-vdW-DF2 against r²SCAN+rVV10": {"on_each_member's_sign": {"agree": 4, "disagree": 0}, "on_each_pair's_order": {"agree": 5, "disagree": 0, "too_close_to_tell": 1}, "mean_difference": 0.0325, "mean_absolute_difference_as_percent_of_the_mean_size": 9.7, "mean_absolute_difference_in_changes_between_members_as_percent_of_their_mean_size": 12.5}, "RPBE against r²SCAN+rVV10": {"on_each_member's_sign": {"agree": 4, "disagree": 0}, "on_each_pair's_order": {"agree": 5, "disagree": 0, "too_close_to_tell": 1}, "mean_difference": 0.145, "mean_absolute_difference_as_percent_of_the_mean_size": 43.3, "mean_absolute_difference_in_changes_between_members_as_percent_of_their_mean_size": 29.5}}}, {"quantity": "the largest rise on the whole way from the reactants to the products, any desorption included, in eV", "methods_and_checks": ["Plane-wave PAW DFT on slabs in the DFT code, with no zero-point terms. A learned potential proposed the structures, r²SCAN+rVV10 converged them, and any other method is a single point on those. This sort of step missed our check against measurements. Against 3 measured activation energies of hydrides' and HCl's sticking on Si(001) and Ge(001), with zero-point terms added and the lowest of our mechanisms for each, r²SCAN+rVV10 was off by 0.33 eV on average (98% of their mean size), and too low in each. On the same structures the error was 0.26 eV (77%) in HSE06-D3(BJ), 0.21 eV (62%) in rev-vdW-DF2, 0.19 eV (57%) in RPBE. An apparent activation energy of sticking is only a rough measure of the saddle's energy from the gas. RPBE has no dispersion term, so can put a state that dispersion binds, as it does a large adsorbed molecule, far too high. The methods' agreement is therefore also counted without it."], "members": [{"member": "the crystal's own, at whichever two nearby dimer atoms give the lowest path (bare Si and bare Si)", "note": "Its own record lists a doubt.", "r²SCAN+rVV10": 0.14, "HSE06-D3(BJ)": 0.1, "rev-vdW-DF2": 0.16, "RPBE": 0.4}, {"member": "with its top layer of Ge, at whichever two nearby dimer atoms give the lowest path (bare Ge and bare Ge)", "r²SCAN+rVV10": 0.37, "HSE06-D3(BJ)": 0.37, "rev-vdW-DF2": 0.39, "RPBE": 0.67}, {"member": "with its top three layers of Ge, at whichever two nearby dimer atoms give the lowest path (bare Ge and bare Ge)", "r²SCAN+rVV10": 0.42, "HSE06-D3(BJ)": 0.42, "rev-vdW-DF2": 0.47, "RPBE": 0.78}, {"member": "with its top two layers of Ge, at whichever two nearby dimer atoms give the lowest path (bare Ge and bare Ge)", "r²SCAN+rVV10": 0.41, "HSE06-D3(BJ)": 0.41, "rev-vdW-DF2": 0.45, "RPBE": 0.75}], "agreement": {"margin": 0.03, "all methods but RPBE": {"on_each_member's_sign": {"agree": 4, "disagree": 0}, "on_each_pair's_order": {"agree": 5, "disagree": 0, "too_close_to_tell": 1}}, "all methods": {"on_each_member's_sign": {"agree": 4, "disagree": 0}, "on_each_pair's_order": {"agree": 5, "disagree": 0, "too_close_to_tell": 1}}, "HSE06-D3(BJ) against r²SCAN+rVV10": {"on_each_member's_sign": {"agree": 4, "disagree": 0}, "on_each_pair's_order": {"agree": 5, "disagree": 0, "too_close_to_tell": 1}, "mean_difference": -0.01, "mean_absolute_difference_as_percent_of_the_mean_size": 3.0, "mean_absolute_difference_in_changes_between_members_as_percent_of_their_mean_size": 13.6}, "rev-vdW-DF2 against r²SCAN+rVV10": {"on_each_member's_sign": {"agree": 4, "disagree": 0}, "on_each_pair's_order": {"agree": 5, "disagree": 0, "too_close_to_tell": 1}, "mean_difference": 0.0325, "mean_absolute_difference_as_percent_of_the_mean_size": 9.7, "mean_absolute_difference_in_changes_between_members_as_percent_of_their_mean_size": 12.5}, "RPBE against r²SCAN+rVV10": {"on_each_member's_sign": {"agree": 4, "disagree": 0}, "on_each_pair's_order": {"agree": 5, "disagree": 0, "too_close_to_tell": 1}, "mean_difference": 0.315, "mean_absolute_difference_as_percent_of_the_mean_size": 94.0, "mean_absolute_difference_in_changes_between_members_as_percent_of_their_mean_size": 38.6}}}, {"quantity": "the saddle's energy from the gas, in eV", "methods_and_checks": ["Plane-wave PAW DFT on slabs in the DFT code, with no zero-point terms. A learned potential proposed the structures, r²SCAN+rVV10 converged them, and any other method is a single point on those. This sort of step missed our check against measurements. Against 3 measured activation energies of hydrides' and HCl's sticking on Si(001) and Ge(001), with zero-point terms added and the lowest of our mechanisms for each, r²SCAN+rVV10 was off by 0.33 eV on average (98% of their mean size), and too low in each. On the same structures the error was 0.26 eV (77%) in HSE06-D3(BJ), 0.21 eV (62%) in rev-vdW-DF2, 0.19 eV (57%) in RPBE. An apparent activation energy of sticking is only a rough measure of the saddle's energy from the gas. RPBE has no dispersion term, so can put a state that dispersion binds, as it does a large adsorbed molecule, far too high. The methods' agreement is therefore also counted without it."], "members": [{"member": "the crystal's own, at whichever two nearby dimer atoms give the lowest path (bare Si and bare Si)", "note": "Its own record lists a doubt.", "r²SCAN+rVV10": -0.26, "HSE06-D3(BJ)": -0.44, "rev-vdW-DF2": -0.23, "RPBE": 0.4}, {"member": "with its top layer of Ge, at whichever two nearby dimer atoms give the lowest path (bare Ge and bare Ge)", "r²SCAN+rVV10": -0.05, "HSE06-D3(BJ)": -0.19, "rev-vdW-DF2": 0.0, "RPBE": 0.67}, {"member": "with its top three layers of Ge, at whichever two nearby dimer atoms give the lowest path (bare Ge and bare Ge)", "r²SCAN+rVV10": 0.0, "HSE06-D3(BJ)": -0.14, "rev-vdW-DF2": 0.11, "RPBE": 0.78}, {"member": "with its top two layers of Ge, at whichever two nearby dimer atoms give the lowest path (bare Ge and bare Ge)", "r²SCAN+rVV10": 0.0, "HSE06-D3(BJ)": -0.14, "rev-vdW-DF2": 0.08, "RPBE": 0.75}], "agreement": {"margin": 0.03, "all methods but RPBE": {"on_each_member's_sign": {"agree": 1, "disagree": 2, "too_close_to_tell": 1}, "on_each_pair's_order": {"agree": 5, "disagree": 0, "too_close_to_tell": 1}}, "all methods": {"on_each_member's_sign": {"agree": 0, "disagree": 4}, "on_each_pair's_order": {"agree": 5, "disagree": 0, "too_close_to_tell": 1}}, "HSE06-D3(BJ) against r²SCAN+rVV10": {"on_each_member's_sign": {"agree": 2, "disagree": 0, "too_close_to_tell": 2}, "on_each_pair's_order": {"agree": 5, "disagree": 0, "too_close_to_tell": 1}, "mean_difference": -0.15, "mean_absolute_difference_as_percent_of_the_mean_size": 193.5, "mean_absolute_difference_in_changes_between_members_as_percent_of_their_mean_size": 14.5}, "rev-vdW-DF2 against r²SCAN+rVV10": {"on_each_member's_sign": {"agree": 1, "disagree": 0, "too_close_to_tell": 3}, "on_each_pair's_order": {"agree": 5, "disagree": 0, "too_close_to_tell": 1}, "mean_difference": 0.0675, "mean_absolute_difference_as_percent_of_the_mean_size": 87.1, "mean_absolute_difference_in_changes_between_members_as_percent_of_their_mean_size": 32.5}, "RPBE against r²SCAN+rVV10": {"on_each_member's_sign": {"agree": 0, "disagree": 2, "too_close_to_tell": 2}, "on_each_pair's_order": {"agree": 5, "disagree": 0, "too_close_to_tell": 1}, "mean_difference": 0.728, "mean_absolute_difference_as_percent_of_the_mean_size": 938.7, "mean_absolute_difference_in_changes_between_members_as_percent_of_their_mean_size": 47.0}}}, {"quantity": "the adsorption energy, in eV", "methods_and_checks": ["Plane-wave PAW DFT on slabs in the DFT code, with no zero-point terms. A learned potential proposed the structures, r²SCAN+rVV10 converged them, and any other method is a single point on those. This sort of step missed our check against measurements. Against 3 measured activation energies of hydrides' and HCl's sticking on Si(001) and Ge(001), with zero-point terms added and the lowest of our mechanisms for each, r²SCAN+rVV10 was off by 0.33 eV on average (98% of their mean size), and too low in each. On the same structures the error was 0.26 eV (77%) in HSE06-D3(BJ), 0.21 eV (62%) in rev-vdW-DF2, 0.19 eV (57%) in RPBE. An apparent activation energy of sticking is only a rough measure of the saddle's energy from the gas. RPBE has no dispersion term, so can put a state that dispersion binds, as it does a large adsorbed molecule, far too high. The methods' agreement is therefore also counted without it."], "members": [{"member": "the crystal's own, at whichever two nearby dimer atoms give the lowest path (bare Si and bare Si)", "note": "Its own record lists a doubt.", "r²SCAN+rVV10": -0.4, "HSE06-D3(BJ)": -0.54, "rev-vdW-DF2": -0.39, "RPBE": 0.16}, {"member": "with its top layer of Ge, at whichever two nearby dimer atoms give the lowest path (bare Ge and bare Ge)", "r²SCAN+rVV10": -0.42, "HSE06-D3(BJ)": -0.55, "rev-vdW-DF2": -0.39, "RPBE": 0.15}, {"member": "with its top three layers of Ge, at whichever two nearby dimer atoms give the lowest path (bare Ge and bare Ge)", "r²SCAN+rVV10": -0.41, "HSE06-D3(BJ)": -0.56, "rev-vdW-DF2": -0.36, "RPBE": 0.19}, {"member": "with its top two layers of Ge, at whichever two nearby dimer atoms give the lowest path (bare Ge and bare Ge)", "r²SCAN+rVV10": -0.41, "HSE06-D3(BJ)": -0.56, "rev-vdW-DF2": -0.37, "RPBE": 0.18}], "agreement": {"margin": 0.03, "all methods but RPBE": {"on_each_member's_sign": {"agree": 4, "disagree": 0}, "on_each_pair's_order": {"agree": 0, "disagree": 0, "too_close_to_tell": 6}}, "all methods": {"on_each_member's_sign": {"agree": 0, "disagree": 4}, "on_each_pair's_order": {"agree": 0, "disagree": 0, "too_close_to_tell": 6}}, "HSE06-D3(BJ) against r²SCAN+rVV10": {"on_each_member's_sign": {"agree": 4, "disagree": 0}, "on_each_pair's_order": {"agree": 0, "disagree": 0, "too_close_to_tell": 6}, "mean_difference": -0.143, "mean_absolute_difference_as_percent_of_the_mean_size": 34.8, "mean_absolute_difference_in_changes_between_members_as_percent_of_their_mean_size": null}, "rev-vdW-DF2 against r²SCAN+rVV10": {"on_each_member's_sign": {"agree": 4, "disagree": 0}, "on_each_pair's_order": {"agree": 0, "disagree": 0, "too_close_to_tell": 6}, "mean_difference": 0.0325, "mean_absolute_difference_as_percent_of_the_mean_size": 7.9, "mean_absolute_difference_in_changes_between_members_as_percent_of_their_mean_size": null}, "RPBE against r²SCAN+rVV10": {"on_each_member's_sign": {"agree": 0, "disagree": 4}, "on_each_pair's_order": {"agree": 0, "disagree": 0, "too_close_to_tell": 6}, "mean_difference": 0.58, "mean_absolute_difference_as_percent_of_the_mean_size": 141.5, "mean_absolute_difference_in_changes_between_members_as_percent_of_their_mean_size": null}}}, {"quantity": "the reaction energy, in eV", "methods_and_checks": ["Plane-wave PAW DFT on slabs in the DFT code, with no zero-point terms. A learned potential proposed the structures, r²SCAN+rVV10 converged them, and any other method is a single point on those. This sort of step missed our check against measurements. Against 3 measured activation energies of hydrides' and HCl's sticking on Si(001) and Ge(001), with zero-point terms added and the lowest of our mechanisms for each, r²SCAN+rVV10 was off by 0.33 eV on average (98% of their mean size), and too low in each. On the same structures the error was 0.26 eV (77%) in HSE06-D3(BJ), 0.21 eV (62%) in rev-vdW-DF2, 0.19 eV (57%) in RPBE. An apparent activation energy of sticking is only a rough measure of the saddle's energy from the gas. RPBE has no dispersion term, so can put a state that dispersion binds, as it does a large adsorbed molecule, far too high. The methods' agreement is therefore also counted without it."], "members": [{"member": "the crystal's own, at whichever two nearby dimer atoms give the lowest path (bare Si and bare Si)", "note": "Its own record lists a doubt.", "r²SCAN+rVV10": -2.44, "HSE06-D3(BJ)": -2.65, "rev-vdW-DF2": -2.29, "RPBE": -1.52}, {"member": "with its top layer of Ge, at whichever two nearby dimer atoms give the lowest path (bare Ge and bare Ge)", "r²SCAN+rVV10": -1.66, "HSE06-D3(BJ)": -1.9, "rev-vdW-DF2": -1.47, "RPBE": -0.68}, {"member": "with its top three layers of Ge, at whichever two nearby dimer atoms give the lowest path (bare Ge and bare Ge)", "r²SCAN+rVV10": -1.62, "HSE06-D3(BJ)": -1.86, "rev-vdW-DF2": -1.35, "RPBE": -0.57}, {"member": "with its top two layers of Ge, at whichever two nearby dimer atoms give the lowest path (bare Ge and bare Ge)", "r²SCAN+rVV10": -1.62, "HSE06-D3(BJ)": -1.86, "rev-vdW-DF2": -1.37, "RPBE": -0.59}], "agreement": {"margin": 0.03, "all methods but RPBE": {"on_each_member's_sign": {"agree": 4, "disagree": 0}, "on_each_pair's_order": {"agree": 5, "disagree": 0, "too_close_to_tell": 1}}, "all methods": {"on_each_member's_sign": {"agree": 4, "disagree": 0}, "on_each_pair's_order": {"agree": 5, "disagree": 0, "too_close_to_tell": 1}}, "HSE06-D3(BJ) against r²SCAN+rVV10": {"on_each_member's_sign": {"agree": 4, "disagree": 0}, "on_each_pair's_order": {"agree": 5, "disagree": 0, "too_close_to_tell": 1}, "mean_difference": -0.232, "mean_absolute_difference_as_percent_of_the_mean_size": 12.7, "mean_absolute_difference_in_changes_between_members_as_percent_of_their_mean_size": 3.6}, "rev-vdW-DF2 against r²SCAN+rVV10": {"on_each_member's_sign": {"agree": 4, "disagree": 0}, "on_each_pair's_order": {"agree": 5, "disagree": 0, "too_close_to_tell": 1}, "mean_difference": 0.215, "mean_absolute_difference_as_percent_of_the_mean_size": 11.7, "mean_absolute_difference_in_changes_between_members_as_percent_of_their_mean_size": 16.8}, "RPBE against r²SCAN+rVV10": {"on_each_member's_sign": {"agree": 4, "disagree": 0}, "on_each_pair's_order": {"agree": 5, "disagree": 0, "too_close_to_tell": 1}, "mean_difference": 0.995, "mean_absolute_difference_as_percent_of_the_mean_size": 54.2, "mean_absolute_difference_in_changes_between_members_as_percent_of_their_mean_size": 17.6}}}]}